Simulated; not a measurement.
{"formula": "TbInO3", "space_group": "P6_3cm", "property": "dielectric response", "method": {"name": "r²SCAN perturbation theory, at 0 K", "program": "our DFT code", "known_error": "In our tests against measurements, in r²SCAN, electronic permittivities of main-group and closed-shell compounds were typically 4% too high (65 crystals), and static ones under 20 were 4% off (85, mostly measured at room temperature); in oxides with 4f in the core, three electronic ones were within 7% and four static ones under 30 were 1 to 22% off."}, "notes": ["The indices and the reflectance, at normal incidence, hold well below the gap and above the vibrations, and the polarisability is by Clausius and Mossotti's relation. A single permittivity is a mean over directions, and the single index and the reflectance follow from the mean electronic permittivity. The principal indices are listed lowest first, and the birefringence is their spread.", "Tensors have x along a and y in the plane of a and b, and a Born tensor is that of the atom at its site's listed position, with a row for each direction of the field. An element's sites are numbered in the structure's order.", "The listed frequencies are harmonic, at Γ and transverse, with each degenerate set given once. Stability away from Γ wasn't calculated.", "The static permittivity is for a cell that keeps its shape, so it leaves out any part from a piezoelectric strain.", "The remaining notes are on the crystal's structure and ground state.", "Tb is calculated as trivalent, with its 4f electrons held in the core, so their moment and levels are left out. Its PAW file is pslibrary's, regenerated with an added f projector that was set by agreement with VASP.", "Tb's filled 4f level can really lie above the anions' bands, and narrow the gap greatly.", "The gap in r²SCAN is usually too narrow, unless a real 4f level lies inside it."], "caution": "The crystal's structure or ground state is in some doubt; see the notes after the results.", "structure": {"cell": {"a": 6.312, "c": 12.279}, "sites": [["Tb", "2a", 0, 0, 0], ["Tb", "4b", "1/3", "2/3", 0.0374], ["In", "6c", 0.3335, 0, 0.2712], ["O", "2a", 0, 0, 0.3027], ["O", "4b", "1/3", "2/3", 0.2429], ["O", "6c", 0.3053, 0, 0.1004], ["O", "6c", 0.3626, 0, 0.4402]], "relaxed_in": "r²SCAN", "starting_structure": "a measured one from the Crystallography Open Database"}, "values": {"static_permittivity": 12.6, "electronic_permittivity": 4.1, "ionic_permittivity": 8.49, "refractive_index": 2.03, "principal_refractive_indices": [2.016, 2.016, 2.044], "birefringence": 0.028, "reflectance_below_the_gap": 0.115, "electronic_polarisability_Å3_per_formula_unit": 8.57, "static_permittivity_tensor": [[12.8, 0, 0], [0, 12.8, 0], [0, 0, 12.1]], "electronic_permittivity_tensor": [[4.07, 0, 0], [0, 4.07, 0], [0, 0, 4.18]], "born_charges_e": [{"site": "Tb1", "mean": 3.8, "tensor": [[3.93, 0, 0], [0, 3.93, 0], [0, 0, 3.54]]}, {"site": "Tb2", "mean": 3.81, "tensor": [[4.0, 0.07, 0], [-0.07, 4.0, 0], [0, 0, 3.44]]}, {"site": "In", "mean": 3.1, "tensor": [[2.9, 0, -0.17], [0, 2.91, 0], [-0.04, 0, 3.48]]}, {"site": "O1", "mean": -2.19, "tensor": [[-2.24, 0, 0], [0, -2.24, 0], [0, 0, -2.1]]}, {"site": "O2", "mean": -2.17, "tensor": [[-2.25, -0.01, 0], [0.01, -2.25, 0], [0, 0, -2.0]]}, {"site": "O3", "mean": -2.39, "tensor": [[-2.39, 0, -0.23], [0, -2.36, 0], [-0.16, 0, -2.41]]}, {"site": "O4", "mean": -2.34, "tensor": [[-2.23, 0, -0.2], [0, -2.29, 0], [-0.12, 0, -2.51]]}], "infrared_active_frequencies_cm-1": [98, 121, 139, 142, 166, 198, 199, 207, 244, 278, 323, 329, 366, 381, 383, 419, 446, 476, 512, 549, 550, 594, 607], "permittivity_that_each_adds": [0.03, 0.1, 0.02, 0.0, 0.0, 0.63, 0.04, 0.38, 0.02, 5.03, 0.0, 0.97, 0.03, 0.1, 0.17, 0.02, 0.18, 0.49, 0.03, 0.27, 0.0, 0.0, 0.0], "other_optical_frequencies_cm-1": [64, 81, 96, 105, 105, 135, 143, 146, 158, 168, 194, 197, 207, 212, 232, 270, 278, 284, 321, 322, 329, 362, 364, 381, 411, 415, 480, 481, 482, 486, 511, 551, 593, 613, 643], "highest_polar_longitudinal_frequency_cm-1": 645}, "measured": ["The measured highest Raman-active phonon that isn't an LO mode is 610 cm⁻¹, at 20 K, by polarised Raman spectroscopy, on a single crystal (Ye et al., arXiv:2105.12656, 2021).", "A measured frequency includes anharmonicity, which a harmonic one leaves out, and a mode that the measurement doesn't see can lie higher.", "Measured: highest zone-centre phonon 609.8 cm⁻¹ (hexagonal ferroelectric, single crystal, 20 K, polarized Raman scattering)."], "ground_state": {"method": "r²SCAN", "program": "our DFT code", "energy_above_hull_meV_per_atom": 0, "magnetic_order_without_4f_moments": "none"}, "notes_on_the_results": {"notes": ["Of the 8.49 that the ions add to the mean permittivity, 5.03 comes from the vibration at 278 cm⁻¹ (kinetic energy 87% O) and 0.97 from that at 329 cm⁻¹ (69% O and 29% In). The lowest vibration that adds 0.1 or more is at 198 cm⁻¹ (41% In, 35% Tb and 24% O), and adds 0.63. The polar vibrations' mean frequency, weighted by what each adds and taken over inverse squares, is 272 cm⁻¹.", "The lowest optical vibration's kinetic energy is 80% Tb, and the highest one's 90% O.", "The remaining notes are on the crystal's structure and ground state.", "Learned potentials relaxed some other structures of this formula and put them higher, and DFT didn't calculate them, so one may still be lower."]}, "run_times": {"this_property": ["Our DFT code, r²SCAN DFPT Γ-point phonons, permittivity and Born charges with their ground state (30 atoms, 75 k-points, 144-point k-mesh for the field's response in a reduced basis): 37 min on 16 vCPUs (AMD EPYC)."]}}